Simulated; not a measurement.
{"formula": "Zr2IrGa2", "space_group": "P4/mnc", "property": "Mössbauer parameters", "of": {"nucleus": "193Ir"}, "method": {"name": "r²SCAN", "program": "dft", "known_error": "These runs use's own PAW data, which differ from the ground state's."}, "notes": ["Spin–orbit coupling is left out, which can move the gradients at and beside Ir. In our tests it moved some heavy elements' by next to nothing, and Bi's in Bi₂Se₃ by over half."], "structure": {"cell": {"a": 6.628, "c": 7.989}, "sites": [["Zr", "8h", 0.1705, 0.3251, 0], ["Ir", "4e", 0, 0, 0.2962], ["Ga", "8g", 0.1335, 0.6335, 0.25]], "relaxed_in": "r²SCAN", "starting_structure": "a calculated one from the Alexandria database"}, "values": {"sites": {"Ir": {"isomer_shift_mm_per_s": -0.09, "quadrupole_splitting_mm_per_s": 0.86, "Vzz_1e21_V_per_m2": 5.59, "asymmetry": 0, "Vzz_axis": "along c"}}}, "ground_state": {"method": "r²SCAN", "program": "dft", "energy_above_hull_meV_per_atom": 17, "magnetic_order": "none"}, "notes_on_the_results": {"notes": ["The parameters are for atoms at rest. Velocities are for the γ ray of 73 keV. The splitting has the sign of eQVzz, for the ground level's tabulated quadrupole moment Q of +751 mb (Stone, IAEA, INDC(NDS)-0833, 2021).", "By Löwdin's projections in the DFT code, Ir's d orbitals hold 7.94 electrons, and dxy + dx²−y² − (dxz + dyz)/2 − dz² is −0.13, with z along the axis of Vzz. These counts move charge from anions to cations, so they compare only between sites with like neighbours, and to about 0.03 electron. A positive imbalance makes Vzz more positive, but uneven p orbitals, which aren't counted, often outweigh it.", "The isomer shift is against Ir metal, from the density at the nucleus by a straight line that is fitted to the measured shifts of 7 sites. So few sites make the known error itself unsure, and five of them are complex ions, which we calculated in salts of our own choice."]}, "run_times": {"this_property": ["r²SCAN single point with electric field gradients (20 atoms, 588 k-points): 88 s on 4 vCPUs (Intel Xeon).", "r²SCAN single point with electric field gradients on a coarser k-mesh as a check (20 atoms, 256 k-points): 73 s on 4 vCPUs (Intel Xeon).", "r²SCAN single point (20 atoms, 256 k-points): 17 s on 16 vCPUs (AMD EPYC).", "Together these used 15 vCPU-minutes."]}}